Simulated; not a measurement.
{"material": "amorphous SiO₂/largely crystalline HfO₂ with an oxide layer of Sc, at 3.6×10¹⁴ cations/cm²", "family": "thinner and thicker dipole layers between amorphous silica and largely crystalline hafnia", "design": {"dopant": "Sc", "codopant": null, "share": 50, "cations": 4}, "added_cations_1e14_per_cm2": {"Sc": 3.63}, "method": "Learned potentials made this structure. NEP89 quenched the two films, and PET-MAD relaxed them, and then, with every mass set to 25 u, melted the middle of the stack at 5000 K, held it at 3200 K for 4.5 ps, cooled it to 1400 K in 9 ps and then to 100 K, and relaxed it. r²SCAN at 500 eV (PAW, Γ point, dipole correction) then relaxed it for up to 12 steps, towards 0.12 eV/Å. Atoms tagged 0 stayed where the potentials put them, and those tagged 2 moved as one body. The undoped stacks' and crystalline oxides' values were calculated beforehand in the DFT code, with the same PAW files. A threshold shift is the vacuum step of a blank, which is the same stack with a layer of HfO₂, less this stack's. The blank's layer has as many cations as this one. What HSE06 adds to the blank is taken from a blank with eight. No cell was tested for whether bonds still join the silica to the hafnia.", "check_against_measurements": "At this dose the method failed its check. With La, Al and Y, mean shifts from the blank were 0.165 V off, where predicting no shift gives 0.166, though the three came out in the measured order. From the stack with no layer, which wasn't the check's zero, they were 0.05 V off. The measured values were interpolated or scaled from other doses, and the other elements and quantities are unchecked at this one. Measured with Sc alone, in other stacks: −0.05 V for a whole film of its oxide, with fixed charge taken out (Adachi et al., ECS Transactions 11(4), 157, 2007).", "limits": "There is no silicon channel, gate metal or fixed charge, and the layer was put at the interface by hand. The potentials have no explicit long-range electrostatics. PET-MAD's energies favour large dipoles more than r²SCAN's do, so it probably exaggerates differences between layers. The slab's free faces can set its gap. The melt's height is fixed by an assumed volume for each oxide, which the added thickness mostly repeats.", "note": "This is one small glass. Its step scatters from glass to glass by 0.6 to 1.2 V, depending on the layer, so only the mean of many is a prediction. A state's shares are as the DFT code divides it among the atoms, and another division would give other shares.", "zero_of_the_shifts": "The blank only adds HfO₂ to HfO₂, which should shift nothing, yet its vacuum step lies 0.21 ± 0.05 V from that of the stack with no layer, for an unknown cause. So the zero of these shifts is unsure by about that much, and those from the blank were mostly more negative than the measured ones. This layer's mean shift is negative from the blank and positive from the stack with no layer, so the calculation doesn't show which way it moves a threshold.", "threshold_shift_of_all_cells_V": {"mean": -0.007, "standard_error": 0.067, "cells": 128, "mean_from_the_stack_with_no_layer": 0.206}, "r2SCAN": {"vacuum_step_hafnia_less_silica_eV": -0.641, "slab_gap_eV": 3.972, "highest_filled_state_shares": {"O": 0.95, "Si": 0.0, "Hf": 0.04, "Sc": 0.01}, "lowest_empty_state_shares": {"O": 0.42, "Si": 0.0, "Hf": 0.51, "Sc": 0.07}, "threshold_shift_V": -0.036, "largest_force_left_eV_per_angstrom": 0.047, "dopants": {"Sc": {"effective_coordination_number": 4.85, "oxygen_bond_angstrom": 2.074, "share_of_its_oxygens_on_Si": 0.31, "share_of_its_oxygens_on_Hf": 0.69}}, "Si_O_Si_bridges": 45, "oxygens_on_one_Si": 6, "O_O_bonds": 0}, "structure_from_the_learned_potentials": {"cell_angstrom": [10.5, 10.5, 27.0], "elements": "O Si O Si O O O O O O Si O Si O O O O Si O Si O O O Si O O Si O O O O Si Si Si O O Si O Si O O O O O O O Si Si Si O Si O Si Si O Si O O O O Si O Si Si O O O O O O Si O O Hf O O O O O O O Hf O O Hf O O Hf Hf Hf Hf O O O O O Hf O O O O O Hf O Hf Hf Hf O Hf O Hf Hf O O O Hf O Hf Hf O O O O Hf O O O O O O Hf O O Hf O O Hf O O Hf Hf O O O O Sc Sc O O Sc O O O Sc", "tags": "1000110001011011010110111001100111110001110011100010011110000100000001001121121222111222111222112121122121211221121121122122122221122211211222111111111111", "positions_angstrom": [[1.18, 2.798, 10.266], [8.499, 0.38, 6.233], [6.005, 5.307, 7.826], [9.253, 5.872, 6.768], [8.128, 1.77, 11.352], [7.052, 3.56, 9.589], [2.183, 1.842, 8.014], [8.112, 10.235, 7.676], [0.698, 2.908, 6.094], [6.408, 9.01, 9.254], [9.8, 2.844, 6.941], [10.366, 5.992, 10.546], [0.977, 1.711, 9.096], [5.594, 0.103, 7.207], [1.623, 1.617, 12.735], [9.831, 0.264, 12.558], [1.512, 9.627, 7.683], [6.997, 8.41, 10.651], [10.091, 1.973, 8.277], [9.528, 7.088, 9.65], [5.639, 2.676, 11.565], [7.318, 10.379, 5.221], [6.462, 1.043, 9.501], [4.57, 3.927, 11.365], [7.496, 0.59, 13.622], [7.854, 5.862, 5.936], [1.434, 7.113, 5.919], [1.462, 9.427, 11.897], [2.543, 8.56, 9.675], [1.994, 0.681, 5.653], [9.397, 4.352, 7.307], [1.199, 9.28, 10.297], [0.864, 0.079, 12.858], [1.578, 3.047, 11.794], [1.757, 6.406, 12.582], [5.878, 7.712, 11.571], [5.011, 2.874, 6.018], [5.503, 6.865, 5.718], [4.252, 7.87, 5.726], [8.098, 7.275, 10.358], [4.592, 7.374, 13.805], [0.957, 0.326, 9.893], [9.069, 6.907, 8.032], [4.816, 9.271, 5.01], [10.396, 8.461, 9.822], [4.507, 4.141, 9.738], [6.843, 2.239, 10.516], [2.5, 8.381, 8.074], [2.096, 2.129, 6.41], [8.59, 2.023, 6.211], [5.646, 6.622, 12.775], [5.71, 4.23, 5.437], [5.738, 3.947, 8.702], [0.331, 5.784, 12.151], [9.716, 6.353, 13.154], [8.263, 0.409, 12.25], [0.553, 4.128, 12.387], [1.685, 7.072, 7.538], [0.053, 6.23, 5.8], [9.991, 10.393, 5.927], [1.025, 9.971, 6.152], [3.125, 3.467, 11.915], [6.66, 10.376, 8.389], [6.28, 5.552, 6.224], [3.852, 8.416, 7.193], [5.303, 1.534, 5.136], [3.381, 3.003, 5.984], [5.571, 2.79, 7.563], [1.128, 8.597, 5.324], [1.316, 10.296, 14.367], [5.718, 0.02, 5.584], [2.946, 6.941, 5.233], [1.007, 0.015, 18.285], [8.12, 9.294, 16.594], [6.27, 9.191, 20.17], [4.467, 5.397, 18.272], [7.044, 8.147, 15.316], [6.267, 3.944, 20.171], [1.477, 5.834, 15.866], [8.02, 3.618, 21.982], [8.019, 8.87, 21.983], [4.517, 5.058, 20.465], [4.524, 2.651, 17.703], [4.787, 7.774, 17.239], [9.804, 1.428, 17.883], [9.768, 9.192, 20.167], [1.026, 1.176, 21.93], [8.018, 10.307, 20.457], [0.84, 4.063, 16.59], [2.816, 1.529, 17.957], [8.013, 3.928, 16.839], [9.771, 1.218, 19.976], [4.52, 1.176, 21.929], [2.766, 3.945, 20.172], [6.336, 10.46, 16.272], [9.769, 0.069, 16.375], [4.52, 10.306, 20.458], [9.795, 8.077, 16.058], [1.016, 3.616, 21.99], [3.814, 5.583, 15.713], [6.964, 6.103, 13.5], [6.269, 6.468, 19.98], [2.768, 7.722, 21.562], [6.407, 5.16, 16.361], [2.768, 2.469, 21.557], [4.718, 3.894, 16.111], [9.769, 2.472, 21.558], [7.987, 7.754, 17.907], [2.906, 1.303, 14.639], [1.014, 8.869, 21.984], [1.018, 5.057, 20.464], [9.856, 6.719, 17.748], [9.334, 5.428, 16.168], [2.771, 1.222, 19.97], [7.979, 0.002, 18.31], [2.894, 6.667, 17.348], [4.514, 3.616, 21.986], [6.217, 6.519, 17.883], [1.049, 9.382, 16.482], [9.772, 3.941, 20.171], [8.011, 1.179, 21.927], [0.877, 5.244, 18.253], [1.025, 6.429, 21.934], [1.017, 10.308, 20.457], [9.717, 2.876, 16.3], [2.773, 6.472, 19.977], [2.767, 9.196, 20.175], [9.768, 6.468, 19.98], [8.02, 6.428, 21.935], [2.709, 8.155, 15.748], [6.221, 1.273, 17.88], [6.267, 1.219, 19.971], [4.52, 8.866, 21.983], [6.269, 7.72, 21.562], [8.008, 2.497, 18.228], [1.036, 2.583, 18.086], [9.769, 7.724, 21.559], [2.462, 2.959, 15.949], [1.161, 7.827, 17.831], [6.266, 2.471, 21.555], [8.02, 5.058, 20.462], [4.519, 6.425, 21.939], [2.619, 0.355, 16.367], [6.559, 2.607, 16.109], [7.726, 9.628, 11.442], [6.028, 1.22, 14.643], [8.473, 6.685, 14.584], [4.51, 2.635, 14.506], [4.51, 0.222, 18.396], [4.979, 8.704, 15.384], [4.397, 0.002, 14.372], [8.052, 5.259, 18.38], [4.915, 5.292, 12.131], [2.67, 6.633, 14.305]]}, "structure_after_r2SCAN": {"cell_angstrom": [10.5, 10.5, 27.0], "elements": "O Si O Si O O O O O O Si O Si O O O O Si O Si O O O Si O O Si O O O O Si Si Si O O Si O Si O O O O O O O Si Si Si O Si O Si Si O Si O O O O Si O Si Si O O O O O O Si O O Hf O O O O O O O Hf O O Hf O O Hf Hf Hf Hf O O O O O Hf O O O O O Hf O Hf Hf Hf O Hf O Hf Hf O O O Hf O Hf Hf O O O O Hf O O O O O O Hf O O Hf O O Hf O O Hf Hf O O O O Sc Sc O O Sc O O O Sc", "tags": "1000110001011011010110111001100111110001110011100010011110000100000001001121121222111222111222112121122121211221121121122122122221122211211222111111111111", "positions_angstrom": [[1.095, 2.835, 10.206], [8.499, 0.38, 6.233], [6.005, 5.307, 7.826], [9.253, 5.872, 6.768], [8.052, 1.74, 11.383], [7.03, 3.553, 9.612], [2.183, 1.842, 8.014], [8.112, 10.235, 7.676], [0.698, 2.908, 6.094], [6.369, 8.992, 9.19], [9.8, 2.844, 6.941], [10.276, 5.927, 10.457], [0.971, 1.701, 9.082], [5.594, 0.103, 7.207], [1.429, 1.603, 12.636], [9.704, 0.054, 12.376], [1.512, 9.627, 7.683], [6.884, 8.386, 10.606], [10.091, 1.973, 8.277], [9.497, 7.102, 9.635], [5.566, 2.634, 11.554], [7.318, 10.379, 5.221], [6.437, 1.038, 9.491], [4.482, 3.876, 11.342], [7.478, 0.589, 13.678], [7.854, 5.862, 5.936], [1.434, 7.113, 5.919], [1.466, 9.414, 11.881], [2.562, 8.565, 9.668], [1.994, 0.681, 5.653], [9.397, 4.352, 7.307], [1.212, 9.268, 10.285], [0.726, 0.046, 12.762], [1.471, 3.044, 11.737], [1.711, 6.38, 12.364], [5.722, 7.587, 11.371], [5.011, 2.874, 6.018], [5.503, 6.865, 5.718], [4.252, 7.87, 5.726], [8.089, 7.354, 10.358], [4.467, 7.405, 13.646], [0.977, 0.323, 9.891], [9.069, 6.907, 8.032], [4.816, 9.271, 5.01], [10.416, 8.441, 9.815], [4.486, 4.12, 9.716], [6.795, 2.225, 10.521], [2.5, 8.381, 8.074], [2.096, 2.129, 6.41], [8.59, 2.023, 6.211], [5.514, 6.602, 12.664], [5.71, 4.23, 5.437], [5.738, 3.947, 8.702], [0.261, 5.77, 12.048], [9.687, 6.401, 13.05], [8.134, 0.358, 12.256], [0.462, 4.122, 12.356], [1.685, 7.072, 7.538], [0.053, 6.23, 5.8], [9.991, 10.393, 5.927], [1.025, 9.971, 6.152], [3.036, 3.377, 11.848], [6.66, 10.376, 8.389], [6.28, 5.552, 6.224], [3.852, 8.416, 7.193], [5.303, 1.534, 5.136], [3.381, 3.003, 5.984], [5.571, 2.79, 7.563], [1.128, 8.597, 5.324], [1.104, 10.325, 14.287], [5.718, 0.02, 5.584], [2.946, 6.941, 5.233], [0.776, 0.059, 18.085], [7.898, 9.365, 16.37], [6.018, 9.233, 19.966], [4.226, 5.437, 18.05], [6.86, 8.221, 15.074], [6.016, 3.986, 19.968], [1.31, 5.856, 15.683], [7.769, 3.66, 21.778], [7.768, 8.911, 21.779], [4.266, 5.1, 20.261], [4.316, 2.698, 17.55], [4.605, 7.817, 17.026], [9.57, 1.475, 17.683], [9.517, 9.234, 19.963], [0.775, 1.218, 21.726], [7.767, 10.349, 20.253], [0.614, 4.106, 16.406], [2.591, 1.594, 17.768], [7.791, 3.961, 16.642], [9.52, 1.259, 19.772], [4.269, 1.218, 21.725], [2.514, 3.987, 19.968], [6.071, 10.497, 16.073], [9.557, 0.113, 16.184], [4.269, 10.348, 20.254], [9.58, 8.122, 15.86], [0.765, 3.658, 21.786], [3.642, 5.636, 15.502], [6.877, 6.139, 13.341], [6.018, 6.51, 19.776], [2.517, 7.764, 21.358], [6.186, 5.191, 16.176], [2.517, 2.511, 21.353], [4.505, 3.942, 15.957], [9.518, 2.513, 21.354], [7.746, 7.803, 17.669], [2.728, 1.336, 14.498], [0.763, 8.911, 21.78], [0.767, 5.098, 20.26], [9.628, 6.765, 17.564], [9.131, 5.475, 15.979], [2.52, 1.264, 19.766], [7.736, 0.046, 18.095], [2.712, 6.722, 17.13], [4.263, 3.658, 21.782], [6.014, 6.556, 17.685], [0.845, 9.424, 16.312], [9.52, 3.983, 19.967], [7.76, 1.221, 21.723], [0.586, 5.267, 18.064], [0.774, 6.47, 21.73], [0.766, 10.35, 20.253], [9.49, 2.917, 16.101], [2.522, 6.514, 19.774], [2.516, 9.238, 19.971], [9.517, 6.51, 19.776], [7.769, 6.47, 21.731], [2.524, 8.202, 15.55], [5.974, 1.308, 17.688], [6.016, 1.26, 19.767], [4.269, 8.907, 21.779], [6.018, 7.762, 21.358], [7.776, 2.548, 18.035], [0.794, 2.626, 17.899], [9.518, 7.766, 21.355], [2.27, 2.993, 15.819], [0.947, 7.843, 17.62], [6.015, 2.512, 21.351], [7.769, 5.1, 20.258], [4.268, 6.467, 21.735], [2.462, 0.377, 16.208], [6.332, 2.642, 15.92], [7.43, 9.626, 11.501], [5.842, 1.282, 14.444], [8.372, 6.766, 14.429], [4.3, 2.673, 14.353], [4.275, 0.262, 18.198], [4.815, 8.778, 15.194], [4.214, 0.062, 14.148], [7.817, 5.306, 18.173], [4.782, 5.222, 12.142], [2.526, 6.686, 14.132]]}, "run_times": ["melt and quench of 2 cells with the learned potential PET-MAD, 64 runs (154 atoms): 1,883 to 4,346 s each on 4 vCPUs (AMD EPYC, Intel Xeon).", "r²SCAN relaxation, 128 runs (154 atoms): 101 to 874 s each on 16 vCPUs (AMD EPYC, Intel Xeon).", "HSE06 single point, 4 runs (154 atoms): 328 to 434 s each on 16 vCPUs (AMD EPYC)."]}